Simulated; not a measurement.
{"formula": "CdGa4P4S", "space_group": "R3m", "property": "spin–orbit splittings at the band edges", "method": {"name": "r²SCAN with spin–orbit coupling", "program": "dft", "known_error": "In our tests on 11 semiconductors with no atom heavier than tellurium, r²SCAN's split-off energies were typically 5% under the measured ones (in Carrier and Wei, arXiv:cond-mat/0403409), while its gaps are usually too narrow, and its spin splittings have had only one test against measurement (Sakano et al., arXiv:1205.3005)."}, "notes": ["The bands, and so the gap, were made self-consistent with spin–orbit coupling, with no atom moved.", "The remaining notes are on the crystal's structure and ground state.", "The gap in r²SCAN is typically 20 to 30% too narrow, by our tests."], "values": {"r²SCAN_gap_without_the_coupling_eV": 1.91, "r²SCAN_gap_with_the_coupling_eV": 1.88, "valence_top_at": "Γ", "conduction_bottom_at": "Γ", "valence_spin_splitting_meV": 0, "valence_spin_splitting_coefficient_α_eV_Å": "under 0.05", "conduction_spin_splitting_meV": 0, "conduction_spin_splitting_coefficient_α_eV_Å": "under 0.05"}, "structure": {"cell": {"a": 3.885, "c": 48.454}, "sites": [["Cd", "3a", 0, 0, 0], ["Ga", "3a", 0, 0, 0.1969], ["Ga", "3a", 0, 0, 0.4007], ["Ga", "3a", 0, 0, 0.5947], ["Ga", "3a", 0, 0, 0.7988], ["P", "3a", 0, 0, 0.0516], ["P", "3a", 0, 0, 0.2459], ["P", "3a", 0, 0, 0.4497], ["P", "3a", 0, 0, 0.8478], ["S", "3a", 0, 0, 0.6421]], "relaxed_in": "r²SCAN", "starting_structure": "a calculated one, made by putting other elements into a structure from the Materials Project or the Crystallography Open Database and relaxing it with the learned potential PET-OMat"}, "ground_state": {"method": "r²SCAN", "program": "dft", "energy_above_hull_meV_per_atom": 21, "magnetic_order": "none"}, "notes_on_the_results": {"notes": ["Without the coupling, neither edge is a threefold level that lies clear of the other bands, so no split-off energy is given.", "Spins at the valence edge: the band's two branches lie within 1 meV of each other. Near Γ they have no splitting that is linear in k, or one with a coefficient under 0.05 eV Å.", "Spins at the conduction edge: the band's two branches lie within 1 meV of each other. Near Γ they have no splitting that is linear in k, or one with a coefficient under 0.05 eV Å."]}, "run_times": {"this_property": ["r²SCAN+SOC single point with band energies (10 atoms, 49 k-points, with a search for the band edges): 2.8 min on 16 vCPUs (AMD EPYC)."]}}